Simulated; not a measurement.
{"formula": "CuZn2AlTe4", "space_group": "I-42m", "property": "spin–orbit splittings at the band edges", "method": {"name": "r²SCAN with spin–orbit coupling", "program": "dft", "known_error": "In our tests on 11 semiconductors with no atom heavier than tellurium, r²SCAN's split-off energies were typically 5% under the measured ones (in Carrier and Wei, arXiv:cond-mat/0403409), while its gaps are usually too narrow, and its spin splittings have had only one test against measurement (Sakano et al., arXiv:1205.3005)."}, "notes": ["The bands, and so the gap, were made self-consistent with spin–orbit coupling, with no atom moved.", "The remaining notes are on the crystal's structure and ground state.", "r²SCAN+rVV10 puts Cu's and Ag's filled d levels too high, so such a compound's gap is typically 0.6 to 1.1 eV too narrow, and can close.", "With spin–orbit coupling a gap in r²SCAN+rVV10 is usually too narrow, so it needn't be nearer the real one than the gap without."], "values": {"r²SCAN_gap_without_the_coupling_eV": 1.72, "r²SCAN_gap_with_the_coupling_eV": 1.53, "valence_top_at": "Γ", "conduction_bottom_at": "Γ", "valence_split_off_energy_eV": 0.58, "valence_spin_splitting_meV": 1, "valence_spin_splitting_coefficient_α_eV_Å": 0.1, "conduction_spin_splitting_meV": 0, "conduction_spin_splitting_coefficient_α_eV_Å": "under 0.05"}, "structure": {"cell": {"a": 6.048, "c": 12.057}, "sites": [["Cu", "2a", 0, 0, 0], ["Zn", "4d", 0, 0.5, 0.25], ["Al", "2b", 0, 0, 0.5], ["Te", "8i", 0.2457, 0.2457, 0.1226]], "relaxed_in": "r²SCAN+rVV10", "starting_structure": "a calculated one from the Alexandria database"}, "ground_state": {"method": "r²SCAN+rVV10", "program": "dft", "energy_above_hull_meV_per_atom": 0, "magnetic_order": "none"}, "notes_on_the_results": {"notes": ["Without the coupling, the valence edge at Γ has three levels within 53 meV. With it, the second pair of levels there lies 33 meV lower than the first, and the third 596 meV lower. That fits one threefold level which the crystal field has split, with a split-off energy of 578 meV, though the levels' orbitals weren't examined.", "Without the coupling, the conduction edge isn't a threefold level that lies clear of the other bands, so it gets no split-off energy.", "Spins at the valence edge: the band's two branches lie within 1 meV of each other. Near Γ they part by 2αk, with a linear coefficient α of 0.10 eV Å across [0 0 1] and next to nothing along it. The spins turn the opposite way to k as k goes round the point, in Dresselhaus's pattern. Their component along any one axis makes up at most 50% of their squared length, with each direction of k weighted by its splitting squared.", "Spins at the conduction edge: the band's two branches lie within 1 meV of each other. Near Γ they have no splitting that is linear in k, or one with a coefficient under 0.05 eV Å."]}, "run_times": {"this_property": ["r²SCAN single point, 2 runs (8 atoms): 6 s (75 k-points) and 8 s (200 k-points) on 4 vCPUs (AMD EPYC).", "r²SCAN single point with band energies, 2 runs (8 atoms, 75 k-points): 8 s (bands at 13 k-points) and 12 s (bands at 49 k-points) on 4 vCPUs (AMD EPYC).", "r²SCAN+SOC single point with band energies (8 atoms, 75 k-points, with a search for the band edges): 62 s on 16 vCPUs (AMD EPYC).", "Together these used 19 vCPU-minutes."]}}